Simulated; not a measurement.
{"formula": "Rb3UPu3S8", "space_group": "R-3m", "property": "effective masses", "method": {"name": "r²SCAN+rVV10 without spin–orbit coupling or phonons, as the bare bands' conductivity masses, averaged over each edge's carriers at 300 K", "program": "The DFT code and BoltzTraP2 26.3.1"}, "notes": ["A carrier's mass is the harmonic mean over directions.", "The distance to the next band is the least at one k-point, among the states within 0.1 eV of the edge.", "The masses are averaged over magnetic domains.", "A density-of-states mass is that of one band with both spins which would hold as many carriers.", "The moments are held in their order, which a real crystal may have lost at 300 K. Another order, even of nearly the same energy, can halve or double a heavy mass.", "Values are capped at 50 mₑ. A heavier mass is only rough, and the interpolation's noise can make it far too light.", "In reality an actinide's 5f bands are much changed by spin–orbit coupling and by correlation, which are left out, so the figures for any edge that is made of them are only a rough guide.", "Coordinates of k are in the reciprocal axes of the conventional cell.", "The remaining notes are on the crystal's structure and ground state.", "A partly filled 5f shell has several states in r²SCAN, and a calculation can end in one that is up to 0.1 eV per atom above the lowest, with another gap and another ranking of the magnetic orders.", "The ground state's moments on uranium and plutonium are the spins alone, without the orbital moments that spin–orbit coupling brings. The real moments on uranium and plutonium, and their order, may be quite different, or they may vanish.", "r²SCAN puts the filled 5f levels of uranium and plutonium too high and the empty ones too low, so the real gap may be much wider than r²SCAN's.", "r²SCAN+rVV10 can choose the wrong magnetic order, or give one to a crystal that really has none."], "caution": "Some of these results are doubtful; see the notes after them.", "structure": {"cell": {"a": 8.241, "c": 22.958}, "sites": [["Rb", "9d", 0.5, 0, 0.5], ["U", "3a", 0, 0, 0], ["Pu", "9e", 0.5, 0, 0], ["S", "6c", 0, 0, 0.2689], ["S", "18h", 0.1619, 0.8381, 0.0629]], "relaxed_in": "r²SCAN+rVV10", "starting_structure": "a calculated one from the Alexandria database"}, "values": {"electron_mass_mₑ": 7.6, "electron_masses_by_direction_mₑ": {"in the ab plane": 5.2, "along c": "over 50"}, "electron_density_of_states_mass_mₑ": 7.3, "effective_density_of_conduction_states_at_300_K_per_cm3": 5e+20, "conduction_bottom_at": "zone-boundary point k = (0, 0.5, 1)", "distance_to_the_next_conduction_band_of_its_spin_eV": 0.0, "distance_to_the_conduction_bottom_of_the_other_spin_eV": 1.05, "hole_mass_mₑ": 3.4, "hole_masses_by_direction_mₑ": {"in the ab plane": 2.3, "along c": "over 50"}, "hole_density_of_states_mass_mₑ": 2.9, "effective_density_of_valence_states_at_300_K_per_cm3": 1.3e+20, "valence_top_at": "Γ", "distance_to_the_next_valence_band_of_its_spin_eV": 0.0, "distance_to_the_valence_top_of_the_other_spin_eV": 1.92}, "ground_state": {"method": "r²SCAN+rVV10", "program": "dft", "energy_above_hull_meV_per_atom": 6, "magnetic_order": "ferromagnetic", "kind_of_order_is_decided_in_this_method": false}, "notes_on_the_results": {"notes": ["Electrons, whose edge lies at the zone-boundary point k = (0, 0.5, 1): 5.19 mₑ in the ab plane and 140 along c, with a harmonic mean of 7.65. Their density-of-states mass, that of one band with both spins which would hold as many carriers as all their valleys do, is 7.32 mₑ. At the edge's own wavevector, the next band of its spin lies 0.20 eV higher. Among the states within 0.1 eV of the edge, that vertical distance falls to zero. The other spin's edge lies about 1.05 eV higher.", "Holes, whose edge lies at Γ: 2.31 mₑ in the ab plane and 140 along c, with a harmonic mean of 3.44. Their density-of-states mass, that of one band with both spins which would hold as many carriers as all their valleys do, is 2.93 mₑ. At the edge's own wavevector, the next band of its spin lies 0.04 eV lower. Among the states within 0.1 eV of the edge, that vertical distance falls to zero. The other spin's edge lies about 1.92 eV lower.", "HSE06 puts the conduction bottom at Γ, so the electrons' masses may differ from these.", "The gap of these bands, 0.51 eV, is well under HSE06's, 2.22, so their edges may be other states than the real ones, or have other shapes.", "The remaining notes are on the crystal's structure and ground state.", "A distortion to a lower symmetry shifts atoms by up to 0.02 Å, which is averaged out in the structure that is given."], "on_the_method": {"known_error": "We have no test on magnets or on bands as narrow as its electrons' and holes', whose masses depend strongly on the functional, and whose real carriers often hop as small polarons."}}, "run_times": {"this_property": ["r²SCAN+rVV10 single point with band energies, 5 runs (15 atoms, 84 k-points, spin-polarised): from 12 min (bands at 39 k-points) to 15 min (bands at 320 k-points) on 16 vCPUs (AMD EPYC), summing to 67 min.", "BoltzTraP2, band interpolation and Boltzmann transport (15 atoms, 17 bands, 499 irreducible k-points): 8 s on 4 vCPUs (Intel Xeon).", "Together these used 18 vCPU-hours."]}}